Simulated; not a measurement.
{"formula": "BaIn2Se4", "space_group": "Fddd", "property": "orbital make-up of the electronic states", "method": {"name": "r²SCAN+rVV10, with Löwdin's projections of the states", "program": "our DFT code", "known_error": "In our tests on 61 crystals, our DFT code and VASP agreed within 0.05 eV on a centre and 1 point on a share nine times in ten, but another choice of orbitals often changes a share by 10 to 60% of itself, and typically moves a centre by 0.1 eV, or by 0.3 for an early metal's d and 0.7 for a metal's p."}, "notes": ["Our DFT code projects the states on free atoms' orbitals, made orthogonal by Löwdin's method, and our own script averages over energy, so counts and shares are approximate.", "A shell's centre is the mean energy of the middle 80% of its filled states, over all its element's atoms, and its marks are the means around their 10% and 90% points. Its count includes its share of the bonds, so a formally empty shell has one too.", "Energies are from the valence-band top, and states are counted down to −17 eV. A shell may have gaps between its marks, so its centre is a mean and needn't be a level. Weight in a distant band can pull a mark far out, and the centre too.", "The shares of the highest filled and the lowest empty state are means over any states that are degenerate with them. Those within 0.3 eV can differ, since a flatter band nearby can outweigh that state.", "The rest of the states lies in shells that aren't named, such as most elements' outer s, or in no orbital, as between the atoms. At the lowest empty state it is so large that the named shells are a poor description. Most metals' empty p shells aren't projected on, so their neighbours' counts and shares take in part of that weight.", "The empty d shell of Ba is projected on for the shares, and not for the counts.", "The d shell of Ba is wide enough to take in part of the neighbours' states, so its weight in the filled states can be too high.", "These states are calculated without spin–orbit coupling, which would split Ba 5p, In 5p and Se 4p.", "The remaining notes are on the crystal's structure and ground state.", "The gap in r²SCAN+rVV10 is typically 20 to 30% too narrow, by our tests."], "structure": {"origin_choice": 2, "cell": {"a": 13.639, "b": 22.529, "c": 22.768}, "sites": [["Ba", "8a", 0.125, 0.125, 0.125], ["Ba", "8b", 0.125, 0.125, 0.625], ["Ba", "16g", 0.125, 0.125, 0.3726], ["In", "32h", 0.0868, 0.3043, 0.2498], ["In", "32h", 0.1245, 0.2613, 0.7507], ["Se", "32h", 0.001, 0.25, 0.3372], ["Se", "32h", 0.0014, 0.2504, 0.6633], ["Se", "32h", 0.0043, 0.0927, 0.2488], ["Se", "32h", 0.0166, 0.0853, 0.7512]], "relaxed_in": "r²SCAN+rVV10", "starting_structure": "a calculated one from the Materials Project"}, "values": {"filled_shells": {"Ba 5p": {"electrons_per_atom": 6.0, "centre_eV": -12.06, "lower_mark_eV": -12.7, "upper_mark_eV": -11.2}, "In 5s": {"electrons_per_atom": 1.0, "centre_eV": -5.43, "lower_mark_eV": -12.2, "upper_mark_eV": -3.4}, "In 5p": {"electrons_per_atom": 1.6, "centre_eV": null, "lower_mark_eV": null, "upper_mark_eV": -1.1}, "Se 4p": {"electrons_per_atom": 4.8, "centre_eV": -1.54, "lower_mark_eV": -4.1, "upper_mark_eV": -0.4}}, "shares_within_0.3_eV_of_the_valence_band_top_percent": {"Se 4p": 94, "In 5p": 2, "Ba 5d": 1, "the rest": 3}, "shares_within_0.3_eV_of_the_conduction_band_bottom_percent": {"Se 4p": 32, "In 5s": 30, "In 5p": 3, "Ba 5d": 1, "the rest": 33}, "shares_of_the_highest_filled_state_percent": {"Se 4p": 96, "In 5p": 1, "the rest": 3}, "shares_of_the_lowest_empty_state_percent": {"In 5s": 28, "Se 4p": 27, "In 5p": 1, "the rest": 43}}, "ground_state": {"method": "r²SCAN+rVV10", "program": "our DFT code", "energy_above_hull_meV_per_atom": 0, "magnetic_order": "none"}, "notes_on_the_results": {"notes": ["Part of In 5p lies far down, among the s bands, which pull its lower mark down to −12.2 eV, and can pull its centre too, which comes out at −4.78 eV, so neither is given as a value.", "The highest energy at which Ba 5p holds most of the states is −12.01 eV, with no empty range between that and the next filled states."]}, "run_times": {"this_property": ["Our DFT code, r²SCAN+rVV10 single point with density of states, 2 runs (56 atoms, 3×3×3 k-mesh, 6×6×6 k-mesh for the density of states): 12 min each on 16 vCPUs (AMD EPYC).", "Of these, the runs added for the analysis of the shells (methods run: r²SCAN+rVV10) used 3.2 vCPU-hours.", "Of these, the runs added for the analysis of the band edges (methods run: r²SCAN+rVV10) used 3.2 vCPU-hours.", "A calculation may also rest on runs that weren't added for it."]}}